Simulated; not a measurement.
{"formula": "BaSr8Ca3", "space_group": "P-31m", "property": "magnetic ground state among collinear orders", "method": {"name": "r²SCAN", "program": "dft", "known_error": "On metals with no moment on V to Ni or in an f shell in our tests, it told rightly whether a magnet has a net moment or is an antiferromagnet in 4 of 7, gave moments to 7 of 18 that have no magnetic order, and made weak magnets' moments several times too large. Its competing phases and elements may have used any of our builds. Put on one zero, their energies agreed within 0.13 meV per atom in nine of ten, but about one magnetic run in fifty ended in another state."}, "notes": ["The moments are spins alone, and a site's is that within a sphere whose radius is about 0.4 of its atom's shortest bond.", "A label such as Sr1 counts that element's sites, in the structure's order."], "caution": "Some of these results are doubtful; see the notes after them.", "values": {"magnetic_order": "ferromagnetic", "kind_of_order_is_decided_in_this_method": true, "net_moment_μB_per_formula_unit": 1.6, "magnetisation_T": 0.029, "site_moments_μB": {"Ba": 0.15, "Sr1": 0.1}, "spin_polarisation_at_fermi_level_percent": -34, "list_of_orders": [{"order": "parallel spins", "energy_meV_per_magnetic_atom": 0}, {"order": "spins opposed in all of the Ba–Ba pairs at 13.89 Å", "energy_meV_per_magnetic_atom": 28}, {"order": "no moments", "energy_meV_per_magnetic_atom": 86}]}, "structure": {"cell": {"a": 7.359, "c": 13.856}, "sites": [["Ba", "1a", 0, 0, 0], ["Sr", "2c", "1/3", "2/3", 0], ["Sr", "6k", 0.3356, 0, 0.2608], ["Ca", "1b", 0, 0, 0.5], ["Ca", "2d", "1/3", "2/3", 0.5]], "relaxed_in": "r²SCAN", "starting_structure": "a calculated one from the Alexandria database"}, "ground_state": {"method": "r²SCAN", "program": "dft", "energy_above_hull_meV_per_atom": 21}, "notes_on_the_results": {"notes": ["By their coarse meshes of k-points, the list's energies can be several meV off.", "The polarisation is averaged over about 0.1 eV, and is negative since it favours the minority spin.", "DFT often gives a metal weak moments that the real one lacks, so this one's may not be real.", "This is the lowest state found from five collinear starts. The list's distances and energies, per magnetic atom, are from rougher runs with fewer k-points, on the structure relaxed from parallel spins. With the two compared states relaxed and with the full k-points, the best other state lies 10.4 meV per magnetic atom higher. Most of the moment lies outside the spheres of the atoms that count as magnetic, so these energies aren't couplings between those atoms' spins. The atoms that count as magnetic here are all of the Ba and 1/4 of the Sr."]}}